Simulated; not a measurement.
{"formula": "K3MnIn3Br8", "space_group": "R-3m", "property": "magnetocrystalline anisotropy and orbital moments", "method": {"name": "r²SCAN with spin–orbit coupling, in the projected form, by second variation", "program": "dft", "known_error": "On insulators with first-row d³ or high-spin d⁵ ions in our tests, it missed the measured anisotropy by up to 0.35 meV per magnetic atom. On eight of those in the DFT code, second variation missed by up to 0.13 meV, which was half of that crystal's measured value, and gave the wrong sign for one with a tiny anisotropy. r²SCAN has no unique form for spins that can tilt. On 60 random magnets with small cells, in the DFT code but with older PAW data and coarser k-meshes, the spin–orbit part in its multicollinear form, which we trust less, differed from the projected form's by a median of 21%, and had the other sign for 6. In the projected form, second variation came within 10% of self-consistent runs for 56 of the 58 of those that had both."}, "notes": ["These values belong to the calculated collinear order, which may well not be the real one, and another order would have others.", "The anisotropy is for 0 K, and includes the dipolar energy. We haven't tested the orbital moments against measurements.", "The remaining notes are on the crystal's structure and ground state.", "In our tests on five chlorides and bromides, the gap in r²SCAN with a U was up to 1.5 eV too narrow.", "r²SCAN+U+rVV10 can choose the wrong magnetic order, or give one to a crystal that really has none."], "caution": "Some of these results are doubtful; see the notes after them.", "structure": {"cell": {"a": 9.202, "c": 22.321}, "sites": [["K", "9d", 0.5, 0, 0.5], ["Mn", "3a", 0, 0, 0], ["In", "9e", 0.5, 0, 0], ["Br", "6c", 0, 0, 0.2478], ["Br", "18h", 0.1401, 0.8599, 0.0709]], "relaxed_in": "r²SCAN+U+rVV10 (U = 1.7 eV on Mn)", "starting_structure": "a calculated one from the Alexandria database"}, "values": {"anisotropy_constant_MJ_per_m3": -0.0044, "anisotropy_energy_meV_per_magnetic_atom": -0.015, "easy_plane_at_right_angles_to": "c", "direction_is_clear_of_the_known_error": false, "spin_magnetisation_T": 0.11, "orbital_moments_μB": {"spins along c": {"Mn": 0.012}, "spins along a": {"Mn": 0.013}}}, "ground_state": {"method": "r²SCAN+U+rVV10", "program": "dft", "energy_above_hull_meV_per_atom": 61, "magnetic_order": "ferromagnetic", "kind_of_order_is_decided_in_this_method": false}, "notes_on_the_results": {"notes": ["Spin–orbit coupling is added to the collinear state by second variation. In r²SCAN the spin moments within atomic spheres are Mn 4.55 μB. This calculation leaves out the U, so its moments and gap differ from the ground state's. Without spin–orbit coupling, and on a rough k-mesh, the gap is about 3.2 eV.", "The spins come out lying in the plane at right angles to c. Along c they cost 0.0149 meV per magnetic atom more, so K = −0.0044 MJ/m³. K is less than semilocal functionals usually miss by in an insulator, so which direction is easier isn't settled.", "In meV per magnetic atom, the energy along a less that along c is made of −0.0147 from spin–orbit coupling in second variation and −0.0001 from the dipolar fields between the atoms (without a sample's shape). Half the change in each element's spin–orbit energy is K −0.0001, Mn −0.0067, In +0.0014, Br −0.0083. That splits what two elements cause together equally between them, and would add up to the first part if second order were exact.", "Orbital moments are means over a site's atoms, projected on orthogonalised (Löwdin) atomic orbitals, in second variation, and positive where parallel to the atom's spin.", "The anisotropy field 2|K|/M would be 0.103 T, but no field, magnetic hardness or energy product is given as a value, since K's sign isn't settled.", "The dipolar part is summed over the spin density of the run without spin–orbit coupling. It leaves out each atom's field on itself, taking an atom to be all the points that lie nearest to it. With touching spheres as the atoms, it would be −0.0003 meV per magnetic atom, in place of −0.0001.", "In its projected form, r²SCAN sees the spin density only along the direction that is being tested, so a tilt of the spins away from that direction has no exchange field.", "The finest k-mesh has 128 points, with a smearing of 0.05 eV. The directions are compared by their free energies at that smearing. The PAW data and the cutoff, of 528 eV, are the defaults of the DFT code.", "The remaining notes are on the crystal's structure and ground state.", "The magnetic order is undecided, since the lowest states are too close to rank with confidence. The spins lie 9.1 Å or more apart and hardly couple, so they would be paramagnetic at all but the lowest temperatures."]}, "run_times": {"this_property": ["r²SCAN single point (15 atoms, 16 k-points, spin-polarised): 11 s on 4 vCPUs (Intel Xeon).", "NumPy and SciPy, dipolar sum over the spin density: 28 s on 4 vCPUs (Intel Xeon).", "r²SCAN single point with force-theorem magnetic anisotropy, continued from the converged state, 2 runs (15 atoms, 16 k-points, spin-polarised): 41 s and 92 s (128-point k-mesh for the non-self-consistent bands) on 4 vCPUs (Intel Xeon).", "Together these used 11 vCPU-minutes."]}}